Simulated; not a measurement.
{"material": "amorphous SiO₂/largely crystalline HfO₂ with an oxide layer of 50% Ba and 50% Nb", "family": "dipole layers between amorphous silica and largely crystalline hafnia", "design": {"dopant": "Ba", "codopant": "Nb", "share": 50}, "added_cations_1e14_per_cm2": {"Ba": 3.63, "Nb": 3.63}, "method": "Learned potentials made this structure. NEP89 quenched the two films, and PET-MAD relaxed them, and then, with every mass set to 25 u, melted the middle of the stack at 5000 K, held it at 3200 K for 4.5 ps, cooled it to 1400 K in 9 ps and then to 100 K, and relaxed it. r²SCAN at 500 eV (PAW, Γ point, dipole correction) then relaxed it for up to 12 steps, towards 0.12 eV/Å. Atoms tagged 0 stayed where the potentials put them, and those tagged 2 moved as one body. The undoped stacks' and crystalline oxides' values were calculated beforehand in the DFT code, with the same PAW files. A threshold shift is the vacuum step of a blank, which is the same stack with a layer of HfO₂, less this stack's.", "check_against_measurements": "This method missed its check: for six elements, differences between mean shifts were 0.32 V off, where 0.25 was allowed and predicting no change gives 0.44. That supports a large change's direction, and not its size. The other quantities are unchecked. No measured shift was compared for Ba. No measured shift was compared for Nb.", "limits": "There is no silicon channel, gate metal or fixed charge, and the layer was put at the interface by hand. The potentials have no explicit long-range electrostatics. PET-MAD's energies favour large dipoles more than r²SCAN's do, so it probably exaggerates differences between layers. The slab's free faces can set its gap. The melt's height is fixed by an assumed volume for each oxide, which the added thickness mostly repeats.", "note": "This is one small glass. Its step scatters from glass to glass by 0.6 to 1.2 V, depending on the layer, so only the mean of many is a prediction. A state's shares are as the DFT code divides it among the atoms, and another division would give other shares.", "zero_of_the_shifts": "The blank only adds HfO₂ to HfO₂, which should shift nothing, yet its vacuum step lies 0.26 ± 0.05 V from that of the stack with no layer, for an unknown cause. So the zero of these shifts is unsure by about that much, and those from the blank were mostly more negative than the measured ones.", "threshold_shift_of_all_cells_V": {"mean": -0.804, "standard_error": 0.074, "cells": 128, "mean_from_the_stack_with_no_layer": -0.539}, "r2SCAN": {"vacuum_step_hafnia_less_silica_eV": -0.755, "slab_gap_eV": 3.412, "highest_filled_state_shares": {"Si": 0.0, "O": 0.96, "Hf": 0.04, "Ba": 0.0, "Nb": 0.0}, "lowest_empty_state_shares": {"Si": 0.01, "O": 0.32, "Hf": 0.03, "Ba": 0.01, "Nb": 0.64}, "threshold_shift_V": -1.078, "largest_force_left_eV_per_angstrom": 0.099, "dopants": {"Ba": {"effective_coordination_number": 5.67, "oxygen_bond_angstrom": 2.684, "share_of_its_oxygens_on_Si": 0.29, "share_of_its_oxygens_on_Hf": 0.57}, "Nb": {"effective_coordination_number": 4.5, "oxygen_bond_angstrom": 1.904, "share_of_its_oxygens_on_Si": 0.19, "share_of_its_oxygens_on_Hf": 0.56}}, "Si_O_Si_bridges": 45, "oxygens_on_one_Si": 6, "O_O_bonds": 0}, "structure_from_the_learned_potentials": {"cell_angstrom": [10.5, 10.5, 30.0], "elements": "Si O O O O Si O Si O O O O O O O O Si O O O O Si Si O Si Si Si Si O O O O O O O O O Si O O O Si Si O O O Si O Si Si Si Si O O Si O O O O O O O Si Si O O Si Si O Si O O Hf O O O Hf O O Hf O Hf Hf Hf O O O Hf Hf Hf O O O O O O O O O O O Hf O Hf Hf O O O Hf Hf O Hf O Hf O O O O O Hf Hf O O O O O Hf O O O O Hf Hf O Hf O O O O O O O Hf Hf Ba Nb O Ba Nb Nb O O O Nb O Ba O O O O O O O O Ba O", "tags": "1111100110011010000000000111011101111111110010011001101101101011000000012121111111212112121212121221222211211111112122222122211122122111222212221111111111111111111111", "positions_angstrom": [[2.714, 0.387, 11.13], [8.056, 2.457, 10.983], [0.711, 7.899, 18.733], [3.113, 9.95, 17.058], [4.157, 0.107, 10.475], [8.188, 0.898, 6.892], [1.486, 5.811, 5.243], [5.306, 2.785, 14.282], [8.207, 8.218, 12.958], [5.612, 6.841, 7.239], [10.018, 4.666, 8.502], [10.374, 1.552, 11.924], [2.553, 4.64, 11.839], [2.063, 1.444, 7.863], [8.889, 8.763, 10.475], [3.98, 1.221, 5.914], [5.26, 0.381, 6.485], [0.76, 6.857, 7.558], [5.217, 0.581, 8.086], [10.128, 4.132, 5.996], [8.543, 2.496, 7.218], [6.962, 6.324, 8.038], [1.515, 7.2, 6.152], [6.756, 0.891, 6.08], [4.861, 9.972, 9.194], [2.714, 6.002, 10.955], [9.702, 2.382, 10.702], [7.293, 3.418, 12.122], [9.312, 0.175, 5.918], [3.911, 3.114, 13.361], [9.855, 6.33, 11.958], [4.52, 3.51, 10.552], [3.102, 7.544, 6.366], [2.44, 7.357, 11.744], [9.138, 1.538, 14.195], [5.13, 1.338, 15.076], [6.31, 9.448, 9.838], [9.826, 4.742, 12.285], [1.612, 10.433, 10.051], [10.28, 1.672, 9.352], [6.36, 5.331, 9.184], [10.415, 2.107, 13.455], [1.259, 4.335, 5.956], [4.125, 8.691, 8.501], [1.667, 5.839, 9.752], [7.865, 5.227, 7.172], [2.407, 1.551, 6.233], [0.266, 8.699, 12.344], [9.356, 7.972, 11.923], [0.943, 5.465, 8.379], [9.067, 4.085, 7.251], [7.814, 9.128, 9.27], [1.316, 1.819, 14.26], [0.387, 9.993, 7.782], [1.832, 8.532, 12.67], [6.375, 2.414, 13.022], [1.448, 0.438, 5.537], [8.416, 4.249, 12.918], [6.413, 4.678, 11.608], [7.754, 7.709, 8.471], [10.139, 3.937, 10.903], [8.077, 10.421, 8.237], [5.39, 4.916, 10.396], [3.454, 3.286, 11.782], [0.643, 8.482, 5.599], [5.111, 9.277, 6.16], [0.287, 9.986, 6.159], [4.492, 8.036, 7.044], [2.027, 2.975, 5.499], [0.948, 0.635, 8.783], [1.867, 4.512, 7.459], [2.607, 1.966, 11.432], [8.479, 9.715, 23.219], [8.492, 3.032, 17.341], [4.598, 9.708, 24.705], [5.987, 6.194, 20.945], [10.113, 0.891, 20.51], [5.998, 9.833, 20.57], [5.952, 2.459, 20.167], [2.265, 6.303, 19.268], [3.41, 7.998, 19.18], [4.853, 7.975, 20.616], [0.644, 0.953, 24.316], [2.274, 9.757, 19.196], [7.364, 0.966, 22.935], [8.779, 6.261, 21.142], [8.445, 9.2, 17.132], [5.896, 0.961, 24.329], [7.473, 6.24, 19.562], [3.236, 6.199, 23.224], [3.486, 9.657, 21.105], [1.789, 9.701, 24.743], [6.246, 7.817, 19.002], [4.598, 6.202, 24.706], [3.482, 6.205, 21.051], [1.79, 6.198, 24.743], [8.499, 0.927, 19.115], [7.043, 6.214, 24.757], [1.793, 2.7, 24.742], [0.867, 6.256, 20.823], [4.648, 4.458, 22.741], [0.646, 7.952, 24.32], [4.644, 0.956, 22.744], [0.645, 4.451, 24.319], [9.689, 4.616, 17.343], [10.389, 6.247, 16.179], [4.601, 2.71, 24.698], [5.817, 4.032, 15.072], [7.687, 2.861, 19.238], [10.2, 8.001, 20.714], [8.88, 4.564, 19.299], [4.705, 0.976, 20.693], [6.373, 4.593, 18.983], [10.316, 4.449, 20.706], [9.891, 0.965, 22.732], [3.621, 2.79, 21.109], [9.896, 7.96, 22.736], [4.648, 7.951, 22.747], [9.848, 9.715, 24.69], [5.895, 4.461, 24.331], [8.481, 6.214, 23.224], [3.667, 4.856, 18.933], [7.366, 7.963, 22.939], [7.044, 2.712, 24.751], [7.041, 9.712, 24.748], [8.761, 9.699, 21.038], [4.829, 4.458, 20.538], [3.549, 0.775, 19.15], [2.117, 0.951, 22.928], [9.85, 6.209, 24.698], [0.671, 2.682, 20.54], [8.479, 2.715, 23.22], [3.234, 9.702, 23.226], [0.855, 9.659, 20.79], [7.409, 9.624, 19.132], [8.777, 7.972, 19.254], [9.893, 4.463, 22.735], [2.122, 7.95, 22.934], [7.366, 4.468, 22.94], [2.118, 4.45, 22.929], [0.75, 4.897, 18.671], [9.852, 2.711, 24.692], [5.897, 7.958, 24.333], [3.234, 2.703, 23.221], [9.896, 0.844, 16.52], [1.92, 3.585, 14.956], [3.286, 3.315, 16.052], [5.23, 5.699, 16.704], [4.804, 10.392, 16.448], [9.632, 7.811, 17.381], [0.242, 3.824, 13.365], [8.338, 6.254, 17.465], [8.689, 2.733, 21.043], [1.582, 7.094, 15.64], [0.41, 8.63, 16.196], [2.273, 2.746, 18.406], [2.674, 6.712, 17.025], [2.575, 9.952, 12.422], [0.575, 3.491, 16.277], [6.066, 0.079, 17.839], [5.423, 9.019, 15.513], [0.739, 0.571, 18.761], [1.973, 5.472, 14.642], [4.275, 6.085, 10.496], [7.075, 10.251, 13.534], [2.213, 8.163, 14.197]]}, "structure_after_r2SCAN": {"cell_angstrom": [10.5, 10.5, 30.0], "elements": "Si O O O O Si O Si O O O O O O O O Si O O O O Si Si O Si Si Si Si O O O O O O O O O Si O O O Si Si O O O Si O Si Si Si Si O O Si O O O O O O O Si Si O O Si Si O Si O O Hf O O O Hf O O Hf O Hf Hf Hf O O O Hf Hf Hf O O O O O O O O O O O Hf O Hf Hf O O O Hf Hf O Hf O Hf O O O O O Hf Hf O O O O O Hf O O O O Hf Hf O Hf O O O O O O O Hf Hf Ba Nb O Ba Nb Nb O O O Nb O Ba O O O O O O O O Ba O", "tags": "1111100110011010000000000111011101111111110010011001101101101011000000012121111111212112121212121221222211211111112122222122211122122111222212221111111111111111111111", "positions_angstrom": [[2.727, 0.455, 11.097], [8.11, 2.521, 10.977], [0.866, 8.392, 18.848], [3.229, 10.338, 17.219], [4.164, 0.157, 10.448], [8.188, 0.898, 6.892], [1.486, 5.811, 5.243], [5.37, 2.933, 14.252], [8.211, 8.327, 12.962], [5.612, 6.841, 7.239], [10.018, 4.666, 8.502], [10.433, 1.7, 12.02], [2.571, 4.705, 11.873], [2.063, 1.444, 7.863], [8.893, 8.812, 10.458], [3.98, 1.221, 5.914], [5.26, 0.381, 6.485], [0.76, 6.857, 7.558], [5.217, 0.581, 8.086], [10.128, 4.132, 5.996], [8.543, 2.496, 7.218], [6.962, 6.324, 8.038], [1.515, 7.2, 6.152], [6.756, 0.891, 6.08], [4.861, 9.972, 9.194], [2.712, 6.058, 10.967], [9.761, 2.446, 10.743], [7.327, 3.464, 12.11], [9.312, 0.175, 5.918], [4.008, 3.167, 13.292], [9.836, 6.438, 11.896], [4.474, 3.573, 10.484], [3.102, 7.544, 6.366], [2.402, 7.415, 11.748], [9.217, 1.755, 14.297], [5.19, 1.562, 15.156], [6.299, 9.433, 9.818], [9.836, 4.863, 12.252], [1.632, 10.436, 10.036], [10.315, 1.686, 9.403], [6.361, 5.353, 9.192], [10.481, 2.324, 13.532], [1.259, 4.335, 5.956], [4.125, 8.691, 8.501], [1.684, 5.849, 9.745], [7.865, 5.227, 7.172], [2.407, 1.551, 6.233], [0.26, 8.791, 12.358], [9.35, 8.071, 11.918], [0.943, 5.465, 8.379], [9.067, 4.085, 7.251], [7.804, 9.134, 9.266], [1.363, 2.124, 14.383], [0.387, 9.993, 7.782], [1.832, 8.629, 12.654], [6.476, 2.454, 13.06], [1.448, 0.438, 5.537], [8.427, 4.358, 12.864], [6.373, 4.675, 11.612], [7.754, 7.709, 8.471], [10.189, 4.011, 10.906], [8.077, 10.421, 8.237], [5.372, 4.956, 10.392], [3.463, 3.343, 11.761], [0.643, 8.482, 5.599], [5.111, 9.277, 6.16], [0.287, 9.986, 6.159], [4.492, 8.036, 7.044], [2.027, 2.975, 5.499], [0.948, 0.635, 8.783], [1.867, 4.512, 7.459], [2.605, 2.033, 11.392], [8.674, 10.242, 23.354], [8.585, 3.55, 17.482], [4.793, 10.236, 24.84], [6.158, 6.704, 21.088], [10.286, 1.399, 20.644], [6.16, 10.368, 20.7], [6.109, 2.957, 20.298], [2.436, 6.799, 19.379], [3.561, 8.495, 19.316], [5.013, 8.484, 20.751], [0.839, 1.481, 24.451], [2.443, 10.262, 19.32], [7.558, 1.494, 23.07], [8.96, 6.79, 21.264], [8.6, 9.665, 17.188], [6.09, 1.488, 24.464], [7.627, 6.75, 19.699], [3.431, 6.727, 23.36], [3.658, 10.181, 21.229], [1.984, 10.229, 24.878], [6.411, 8.34, 19.173], [4.793, 6.73, 24.841], [3.662, 6.714, 21.169], [1.985, 6.726, 24.878], [8.664, 1.429, 19.239], [7.238, 6.742, 24.892], [1.988, 3.227, 24.877], [1.05, 6.773, 20.944], [4.843, 4.986, 22.876], [0.841, 8.479, 24.455], [4.839, 1.484, 22.879], [0.84, 4.979, 24.454], [9.813, 5.105, 17.503], [10.475, 6.695, 16.3], [4.796, 3.238, 24.833], [5.852, 4.228, 14.984], [7.842, 3.355, 19.402], [10.37, 8.515, 20.84], [9.031, 5.06, 19.449], [4.846, 1.495, 20.825], [6.526, 5.097, 19.124], [10.487, 4.971, 20.838], [10.086, 1.493, 22.867], [3.785, 3.31, 21.236], [10.09, 8.487, 22.871], [4.843, 8.478, 22.882], [10.043, 10.242, 24.825], [6.09, 4.989, 24.466], [8.676, 6.742, 23.36], [3.824, 5.339, 19.054], [7.561, 8.49, 23.074], [7.239, 3.24, 24.886], [7.236, 10.24, 24.883], [8.937, 10.213, 21.172], [4.99, 4.972, 20.666], [3.718, 1.282, 19.248], [2.312, 1.479, 23.063], [10.044, 6.737, 24.833], [0.83, 3.198, 20.649], [8.674, 3.243, 23.355], [3.429, 10.23, 23.361], [1.024, 10.171, 20.921], [7.556, 10.134, 19.278], [8.942, 8.502, 19.366], [10.088, 4.99, 22.87], [2.316, 8.477, 23.07], [7.561, 4.996, 23.075], [2.312, 4.978, 23.064], [0.9, 5.396, 18.792], [10.046, 3.238, 24.827], [6.092, 8.486, 24.468], [3.429, 3.23, 23.356], [9.987, 1.364, 16.697], [1.92, 3.94, 15.034], [3.342, 3.729, 16.071], [5.35, 5.895, 16.703], [4.929, 10.719, 16.604], [9.781, 8.295, 17.501], [0.255, 4.04, 13.388], [8.474, 6.744, 17.625], [8.858, 3.24, 21.186], [1.677, 7.472, 15.742], [0.594, 9.047, 16.296], [2.425, 3.244, 18.515], [2.816, 7.086, 17.096], [2.575, 10.043, 12.393], [0.64, 3.901, 16.408], [6.22, 0.53, 17.944], [5.556, 9.288, 15.754], [0.899, 1.077, 18.883], [1.917, 5.804, 14.718], [4.278, 6.147, 10.519], [7.303, 10.372, 13.884], [2.266, 8.37, 14.187]]}, "run_times": ["melt and quench of 2 cells with the learned potential PET-MAD, 64 runs (166 atoms): 2,887 to 5,037 s each on 4 vCPUs (AMD EPYC, Intel Xeon).", "r²SCAN relaxation, 128 runs (166 atoms): 111 to 1,310 s each on 16 vCPUs (AMD EPYC, Intel Xeon).", "HSE06 single point, 4 runs (166 atoms): 377 to 458 s each on 16 vCPUs (AMD EPYC)."]}